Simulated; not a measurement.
{"formula": "AsSBr", "space_group": "P2_1/c", "property": "Bader charges", "method": {"name": "r²SCAN+rVV10, with Bader's analysis of the density", "program": "our DFT code", "known_error": "In our tests on over 100 crystals, our DFT code's and VASP's mean charges of an element differed by 0.01 e in the median, and by about 0.3 e at most, in perchlorates, where our DFT code's match a calculation with all the electrons."}, "notes": ["A Bader charge is not an oxidation state: in a salt it's usually smaller, and in an alloy it also counts how the atoms share the space.", "Our own script averages the atoms' charges, and gives any maximum of the density on a bond between two like atoms of a non-metal or metalloid to those atoms.", "The remaining notes are on the crystal's structure and ground state.", "The gap in r²SCAN+rVV10 is typically 20 to 30% too narrow, by our tests."], "caution": "The crystal's structure or ground state is in some doubt; see the notes after the results.", "values": {"mean_charges_e": {"As": 0.94, "S": -0.55, "Br": -0.39}, "mean_basin_volumes_Å3": {"As": 18.9, "S": 25.6, "Br": 33.4}}, "structure": {"cell": {"a": 8.374, "b": 4.097, "c": 11.89, "beta": 130.19}, "sites": [["As", "4e", 0.2198, 0.3445, 0.3615], ["S", "4e", 0.0807, 0.539, 0.6808], ["Br", "4e", 0.3528, 0.4825, 0.079]], "relaxed_in": "r²SCAN+rVV10", "starting_structure": "a calculated one, made by putting other elements into a structure from the Materials Project or the Crystallography Open Database and relaxing it with the learned potential PET-OMat"}, "ground_state": {"method": "r²SCAN+rVV10", "program": "our DFT code", "energy_above_hull_meV_per_atom": 0, "magnetic_order": "none"}, "notes_on_the_results": {"notes": ["The remaining notes are on the crystal's structure and ground state.", "The crystal's relaxation moved far from the starting structure."]}, "run_times": {"this_property": ["Our DFT code, r²SCAN+rVV10 single point with Bader charges (12 atoms, 120 k-points): 13 s on 16 vCPUs (Intel Xeon)."]}}